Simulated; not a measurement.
{"formula": "RhBO3", "space_group": "R-3c", "property": "large polarons", "method": {"name": "r²SCAN, by Fröhlich's model and Feynman's solution of it, from the band masses, the Born charges and the vibrations at Γ", "program": "dft", "known_error": "In our tests on six simple semiconductors and halides, the electrons' coupling lay within 20% of the value that follows from measurements in five (listed by Devreese, arXiv:cond-mat/0004497) and was half of it in CuCl (whose measured phonon we took from memory), and holes, edges of d or f bands and compounds of Pb, Bi or Po weren't tested."}, "notes": ["Masses are in electron masses, at the polar phonons' energy from each band edge, and α is the Fröhlich coupling. The model leaves out short-range forces, which can trap a carrier whatever its α.", "Here k is in the reciprocal vectors of the cell that is given.", "The remaining notes are on the crystal's structure and ground state.", "In our tests on compounds of Rh, Ir, Pd, Pt or Au with oxygen or a halogen, the gap in r²SCAN was typically 30 to 50% narrower than HSE06's, which may itself be too wide."], "structure": {"cell": {"a": 4.651, "c": 14.433}, "sites": [["Rh", "6b", 0, 0, 0], ["B", "6a", 0, 0, 0.25], ["O", "18e", 0.295, 0, 0.25]], "relaxed_in": "r²SCAN", "starting_structure": "a calculated one from the Materials Cloud three-dimensional crystals database, as copied in the data set Massive Atomic Diversity"}, "values": {"electron_frohlich_coupling": 0.466, "electron_polaron_binding_meV": 46, "electron_polaron_mass_m_e": 2.2, "hole_frohlich_coupling": null, "hole_polaron_binding_meV": null, "hole_polaron_mass_m_e": null, "mean_longitudinal_polar_phonon_meV": 99}, "ground_state": {"method": "r²SCAN", "program": "dft", "energy_above_hull_meV_per_atom": 0, "magnetic_order": "none"}, "notes_on_the_results": {"notes": ["ε∞ is 6.91 and ε₀ is 8.49, and 1/ε∞ − 1/ε₀, as a mean over directions, is 0.0270. The longitudinal polar modes that screen most lie between 37 and 165 meV. One mean stands for them only roughly.", "Electrons, at the zone-boundary point k = (0, 0.5, 1): the conductivity mass is 2.0, and α uses ⟨√m⟩² = 2.0. Summed over the polar modes, α is 0.47, and with a mean phonon of 98 meV the length √(ħ/2mω) is 4.4 Å. That is only a few atomic spacings, so the model's values are rough. The polaron is bound by 46.0 meV, and its mass is 2.2. With the band's anisotropy, the coupling adds to the polaron's mass, to first order, as α = 0.53 would in a round band. By direction and band, the masses run from about 1.1 to 5.0 or more, so one mass stands for them only roughly.", "Holes, at a point near k = (0.35, 0.35, 0): the conductivity mass is 4.0, and α uses ⟨√m⟩² = 3.7. Summed over the polar modes, α is 0.62, and with a mean phonon of 101 meV the length √(ħ/2mω) is 3.2 Å. The polaron is bound by 62.9 meV, and its mass is 4.6. With the band's anisotropy, the coupling adds to the polaron's mass, to first order, as α = 0.81 would in a round band. By direction and band, the masses run from about 1.3 to 11 or more, so one mass stands for them only roughly. So heavy a carrier, with so short a length, may really be a small polaron, which this model doesn't describe. Many carriers would lie further from the edge than the band was followed, so the conductivity mass and the polaron's mass are rough. Another valley at Γ, 0.12 eV further from the gap, is left out. None of these numbers for the holes counts as a value, since in some directions their band turns back short of the energy at which its mass is fitted, so that the fitted masses jump from one direction to the next.", "Each band within 0.12 eV of an edge is calculated out to 0.4 Å⁻¹ from it, and interpolated smoothly between the calculated directions. The conductivity mass is from the carriers' mean squared speed in those bands, by Boltzmann's weights. Their kT is set to two fifths of the phonons' energy, so that a parabolic band's current would be carried at that energy.", "For the coupling and the range of masses, a band is taken as a parabola in each direction, which understates α and the polaron's mass where it flattens further out. Where it doesn't reach the phonons' energy, the parabola is fitted where it comes nearest to that, and is rough. In the coupling, a split-off band counts by its Boltzmann factor at 300 K, or is left out if it's over 0.04 eV away and flat in some direction. A polaron's mass is the conductivity mass times the factor that Feynman's whole solution gives for the ellipsoid that best fits its band."]}, "run_times": {"this_property": ["r²SCAN DFPT Γ-point phonons, permittivity and Born charges with their ground state (10 atoms, 196 k-points, 256-point k-mesh for the field's response in a reduced basis): 4.1 min on 16 vCPUs (AMD EPYC).", "r²SCAN single point with band energies, 6 runs (10 atoms, 100 k-points): from 3 s (bands at 1 k-point) to 14 s (bands at 197 k-points) on 4 vCPUs (Intel Xeon), summing to 36 s.", "Together these used 68 vCPU-minutes."]}}